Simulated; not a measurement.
{"material": "amorphous Fe₆₈Zr₂₀P₁₂", "nominal_atomic_percent": {"Fe": 68.0, "P": 12.0, "Zr": 20.0}, "how_its_cells_were_made": "The learned potential PET-OMat-S 1.0 cooled 4 melts of about 100 atoms (starting temperature 1800 to 1900 K) at 20 to 21 K/ps, with its pressure corrected to DFT's, to 45% of their starting temperature, and then to 300 K in a few ps. VASP, in r²SCAN at one k-point, with collinear spin from a ferromagnetic start, then relaxed each glass's atoms and volume at 0 K. So fast a quench leaves more disorder than a real glass has, and the composition may really crystallise or unmix.", "cell": "Number 2 of 4. One cell's values scatter about the glass's.", "atoms_in_the_cell": {"Fe": 68, "P": 12, "Zr": 20}, "structure": {"method": "A learned potential's quench, relaxed in r²SCAN by VASP.", "cubic_cell_side_angstrom": 11.214, "positions_angstrom": {"Fe": [[7.16, 7.29, 0.44], [2.22, 9.86, 10.8], [0.85, 1.46, 3.19], [5.86, 5.44, 1.9], [7.94, 4.34, 3.38], [2.28, 1.15, 10.3], [10.56, 3.68, 4.85], [1.14, 9.33, 5.66], [0.41, 5.19, 6.47], [7.88, 0.01, 7.91], [1.64, 7.92, 3.53], [2.27, 2.78, 1.03], [2.09, 0.53, 5.37], [3.48, 8.89, 4.53], [4.6, 3.26, 1.23], [6.34, 6.04, 4.2], [9.77, 3.95, 7.59], [2.3, 7.4, 0.82], [3.27, 1.85, 2.99], [1.47, 10.3, 3.42], [9.93, 6.74, 7.79], [7.96, 6.9, 2.77], [7.03, 3.13, 1.53], [3.36, 10.21, 6.66], [4.45, 8.24, 7.7], [0.84, 7.81, 7.66], [0.7, 2.77, 7.17], [1.8, 0.25, 1.37], [9.86, 1.41, 8.68], [4.47, 2.27, 9.27], [5.96, 7.36, 9.55], [6.79, 9.61, 11.18], [6.13, 9.63, 8.56], [8.3, 10.65, 4.46], [2.83, 3.78, 10.04], [0.79, 2.66, 9.44], [5.07, 7.44, 5.46], [0.48, 3.69, 2.61], [4.4, 1.18, 5.3], [9.37, 3.57, 1.06], [4.95, 5.53, 7.74], [0.64, 5.74, 4.09], [0.61, 9.16, 1.34], [4.76, 7.26, 0.67], [10.7, 10.91, 4.76], [3.26, 9.19, 1.91], [6.1, 0.29, 9.81], [0.05, 11.04, 10.86], [6.25, 0.55, 3.35], [8.28, 8.5, 9.54], [5.35, 0.73, 7.5], [4.83, 3.09, 6.83], [6.65, 4.54, 6.11], [9.96, 5.36, 2.62], [7.58, 8.18, 4.71], [2.71, 4.24, 7.72], [9.35, 1.3, 6.3], [10.49, 11.03, 2.08], [0.59, 5.22, 8.78], [6.9, 1.44, 5.72], [7.62, 5.2, 8.05], [9.62, 7.17, 0.94], [2.91, 1.64, 7.5], [9.22, 9.45, 0.47], [11.17, 1.98, 0.81], [3.77, 10.95, 9.05], [3.99, 10.9, 3.49], [4.49, 9.13, 10.5]], "P": [[8.02, 10.71, 2.1], [7.99, 5.28, 1.18], [0.17, 1.68, 5.33], [9.66, 10.39, 9.34], [4.47, 5.05, 5.42], [6.19, 2.29, 10.85], [3.44, 5.24, 0.54], [11.18, 7.37, 5.61], [9.92, 3.21, 10.1], [2.44, 9.04, 8.64], [8.35, 3.27, 5.48], [0.41, 6.85, 1.98]], "Zr": [[5.97, 10.07, 5.71], [3.01, 6.61, 9.51], [9.57, 9.34, 6.72], [9.11, 1.85, 3.25], [5.75, 4.87, 10.38], [5.58, 3.21, 3.84], [0.83, 11.09, 8.03], [8.53, 1.0, 11.18], [2.57, 6.72, 6.12], [3.46, 5.97, 3.06], [9.03, 5.68, 10.02], [0.69, 4.93, 0.23], [7.31, 2.66, 8.35], [2.31, 3.44, 5.02], [5.96, 8.82, 2.67], [7.09, 7.45, 7.19], [10.06, 8.56, 3.45], [9.03, 5.92, 5.31], [4.48, 0.47, 0.75], [11.19, 8.16, 10.0]]}}, "density": {"method": "The volume that VASP's r²SCAN gave after the learned potential's quench.", "known_error": "Against 31 measured amorphous metals it was 3% high on average, and its root-mean-square error in a change was 9%.", "g_per_cm3": 7.06}}